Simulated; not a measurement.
{"formula": "CuAlCr4Te8", "space_group": "F-43m", "property": "orbital make-up of the electronic states", "method": {"name": "r²SCAN+rVV10, with Löwdin's projections of the states", "program": "our DFT code", "known_error": "In our tests on 61 crystals, our DFT code and VASP agreed within 0.05 eV on a centre and 1 point on a share nine times in ten, but another choice of orbitals often changes a share by 10 to 60% of itself, and typically moves a centre by 0.1 eV, or by 0.3 for an early metal's d and 0.7 for a metal's p."}, "notes": ["Our DFT code projects the states on free atoms' orbitals, made orthogonal by Löwdin's method, and our own script averages over energy, so counts and shares are approximate.", "A shell's centre is the mean energy of the middle 80% of its filled states, over all its element's atoms, and its marks are the means around their 10% and 90% points. Its count includes its share of the bonds, so a formally empty shell has one too.", "Energies are from the valence-band top, and states are counted down to −12 eV, or −17 for Al 3p, Cr 3d, Te 5s and Te 5p. A shell may have gaps between its marks, so its centre is a mean and needn't be a level. Weight in a distant band can pull a mark far out, and the centre too.", "The shares of the highest filled and the lowest empty state are means over any states that are degenerate with them. Those within 0.3 eV can differ, since a flatter band nearby can outweigh that state.", "The rest of the states lies in shells that aren't named, such as most elements' outer s, or in no orbital, as between the atoms. Most metals' empty p shells aren't projected on, so their neighbours' counts and shares take in part of that weight.", "These states are calculated without spin–orbit coupling, which would split Te 5p, and could mix or swap the make-up of the band edges.", "The remaining notes are on the crystal's structure and ground state.", "The ground state's band edges weren't searched for again with spin–orbit coupling, so its gap with that may be too wide. The ground state's two gaps alone don't show whether spin–orbit coupling has inverted the bands.", "Without a U, the gap in r²SCAN+rVV10 of a compound with moments on an open d shell can be several times too narrow.", "With spin–orbit coupling a gap in r²SCAN+rVV10 is usually too narrow, unless the bands are inverted, so it needn't be nearer the real one than the gap without.", "r²SCAN+rVV10 can choose the wrong magnetic order, or give one to a crystal that really has none."], "caution": "The crystal's structure or ground state is in some doubt; see the notes after the results.", "values": {"filled_shells": {"Cu 3d": {"electrons_per_atom": 9.8, "centre_eV": -2.44, "lower_mark_eV": -3.5, "upper_mark_eV": -1.3}, "Al 3p": {"electrons_per_atom": 1.8, "centre_eV": null, "lower_mark_eV": null, "upper_mark_eV": -2.0}, "Cr 3d": {"electrons_per_atom": 4.8, "centre_eV": -2.43, "lower_mark_eV": -4.3, "upper_mark_eV": -1.4}, "Te 5s": {"electrons_per_atom": 1.7, "centre_eV": -11.54, "lower_mark_eV": -12.4, "upper_mark_eV": -9.1}, "Te 5p": {"electrons_per_atom": 4.5, "centre_eV": -3.13, "lower_mark_eV": -5.2, "upper_mark_eV": -1.1}}, "shares_within_0.3_eV_of_the_valence_band_top_percent": {"Te 5p": 77, "Cr 3d": 11, "Cu 3d": 6, "Te 5s": 1, "Al 3p": 1, "the rest": 4}, "shares_within_0.3_eV_of_the_conduction_band_bottom_percent": {"Cr 3d": 51, "Te 5p": 30, "Te 5s": 8, "Al 3p": 4, "Cu 3d": 1, "the rest": 7}, "shares_of_the_highest_filled_state_percent": {"Te 5p": 84, "Cr 3d": 6, "Cu 3d": 6, "Te 5s": 1, "the rest": 4}, "shares_of_the_lowest_empty_state_percent": {"Cr 3d": 46, "Te 5p": 33, "Al 3p": 7, "Te 5s": 5, "Cu 3d": 2, "the rest": 7}}, "structure": {"cell": {"a": 11.305}, "sites": [["Cu", "4a", 0, 0, 0], ["Al", "4c", 0.25, 0.25, 0.25], ["Cr", "16e", 0.6285, 0.6285, 0.6285], ["Te", "16e", 0.384, 0.384, 0.384], ["Te", "16e", 0.8679, 0.8679, 0.8679]], "relaxed_in": "r²SCAN+rVV10", "starting_structure": "a calculated one, made by putting other elements into a structure from the Materials Project or the Crystallography Open Database and relaxing it with the learned potential PET-OMat"}, "ground_state": {"method": "r²SCAN+rVV10", "program": "our DFT code", "energy_above_hull_meV_per_atom": 0, "magnetic_order": "antiferromagnetic", "kind_of_order_is_decided_in_this_method": false}, "notes_on_the_results": {"notes": ["Part of Al 3p lies far down, among the s bands, which pull its lower mark down to −11.8 eV, and can pull its centre too, which comes out at −5.77 eV, so neither is given as a value.", "The remaining notes are on the crystal's structure and ground state.", "The magnetic order is undecided, since the lowest states are too close to rank with confidence.", "The gap depends on the order: in r²SCAN+rVV10 and on the same k-points, another state, with a net moment of 12.0 μB per formula unit, has no gap."]}, "run_times": {"this_property": ["Our DFT code, r²SCAN+rVV10 single point with density of states (28 atoms, 48 k-points, 245-point k-mesh for the density of states, spin-polarised): 2.4 min on 16 vCPUs (AMD EPYC)."]}}